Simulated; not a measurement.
{"formula": "FeTi3Sn2(PO4)6", "space_group": "P1", "property": "refractive index and optical absorption", "method": {"name": "r²SCAN+U by independent particles, moved to HSE06's gap, without excitons, local fields, phonons or spin–orbit coupling", "program": "dft", "known_error": "We have no test on magnets, and in our tests on 54 other crystals with direct gaps over 1.2 eV, it missed the refractive index measured below the gap by 3% on average."}, "notes": ["In a magnet one shift for all transitions is crude, and those within an ion's own shell, which colour many such crystals, are missing.", "The onsets share the error of HSE06's gap. In our tests on 44 magnetic insulators of 3d metals, HSE06 missed the measured gap, mostly an edge of absorption, by 0.7 eV on average, and was usually too wide.", "Coordinates of k are in the reciprocal axes of the conventional cell.", "The remaining notes are on the crystal's structure and ground state.", "In our tests on oxides, the gap in r²SCAN with a U missed measured ones by 0.5 eV on average, and was about as often too wide as too narrow.", "r²SCAN+U can choose the wrong magnetic order, or give one to a crystal that really has none.", "With a U, an order of the d orbitals can distort a crystal far more than it really does."], "caution": "Some of these results are doubtful; see the notes after them.", "structure": {"cell": {"a": 8.374, "b": 8.376, "c": 9.143, "alpha": 90.04, "beta": 117.13, "gamma": 119.96}, "sites": [["Fe", "1a", 0, 0, 0], ["Ti", "1a", 0.0244, 0.5127, 0.5374], ["Ti", "1a", 0.6107, 0.3056, 0.9181], ["Ti", "1a", 0.6307, 0.8163, 0.4467], ["Sn", "1a", 0.2641, 0.1332, 0.3976], ["Sn", "1a", 0.3534, 0.6774, 0.029], ["P", "1a", 0.1038, 0.4172, 0.2267], ["P", "1a", 0.1111, 0.2061, 0.733], ["P", "1a", 0.5246, 0.9062, 0.7315], ["P", "1a", 0.5404, 0.1235, 0.2286], ["P", "1a", 0.8099, 0.6882, 0.2271], ["P", "1a", 0.8231, 0.619, 0.732], ["O", "1a", 0.0037, 0.8024, 0.8784], ["O", "1a", 0.0697, 0.2033, 0.8771], ["O", "1a", 0.0732, 0.2189, 0.2056], ["O", "1a", 0.1226, 0.4769, 0.3932], ["O", "1a", 0.1492, 0.3889, 0.6796], ["O", "1a", 0.2884, 0.7614, 0.6778], ["O", "1a", 0.307, 0.1973, 0.7811], ["O", "1a", 0.3255, 0.571, 0.2466], ["O", "1a", 0.3526, 0.134, 0.2082], ["O", "1a", 0.4916, 0.9212, 0.2475], ["O", "1a", 0.5366, 0.8866, 0.5662], ["O", "1a", 0.5582, 0.1425, 0.0705], ["O", "1a", 0.58, 0.1105, 0.7791], ["O", "1a", 0.6529, 0.5133, 0.0686], ["O", "1a", 0.6648, 0.4687, 0.7775], ["O", "1a", 0.6712, 0.8683, 0.8753], ["O", "1a", 0.6763, 0.7564, 0.2475], ["O", "1a", 0.6805, 0.6532, 0.5678], ["O", "1a", 0.7479, 0.2698, 0.3948], ["O", "1a", 0.9143, 0.0292, 0.5682], ["O", "1a", 0.9146, 0.6453, 0.3926], ["O", "1a", 0.9172, 0.5303, 0.6791], ["O", "1a", 0.9271, 0.4163, 0.0689], ["O", "1a", 0.9876, 0.8561, 0.2067]], "relaxed_in": "r²SCAN+U (U = 2.5 eV on Fe and 1.4 eV on Ti)", "starting_structure": "a calculated one from the Materials Project"}, "values": {"refractive_index_at_long_wavelengths": 1.91, "electronic_permittivity": 3.64, "refractive_index_at_589_nm": 1.95, "refractive_index_at_589_nm_by_polarisation": {"at 21° from a": 1.94, "at 23° from b": 1.95, "at 55° from c": 1.96}, "birefringence_at_long_wavelengths": 0.045, "birefringence_at_589_nm": 0.018, "abbe_number": null, "onset_of_direct_absorption_at_1_per_μm_eV": 1.65, "onset_above_band_gap_eV": 0.01, "onset_of_direct_absorption_at_10_per_μm_eV": 3.81, "direct_absorption_at_589_nm_per_μm": 0, "efficiency_of_an_ideal_solar_cell_0.5_μm_thick_by_direct_absorption_percent": 7.8}, "ground_state": {"method": "r²SCAN+U", "program": "dft", "energy_above_hull_meV_per_atom": 5, "magnetic_order": "ferromagnetic", "kind_of_order_is_decided_in_this_method": false}, "notes_on_the_results": {"notes": ["Every transition is moved up by 0.56 eV, which makes the least direct gap 1.65 eV, as in HSE06. That is also its band gap.", "The transition across r²SCAN+U's least direct gap, at the zone-boundary point k = (0, 0, 0.5), is weak: its Kane energy 2|p|²/m is 0.02 eV, as a mean over polarisations. No transition at that point up to 3.0 eV higher has a mean Kane energy of 1 eV.", "Some polarisation reaches 1 per μm at 1.65 eV, but from 2.26 to 3.21 eV none does, and only at 3.40 eV do they all. The first polarisation lies perpendicular to the ab plane and the last at 61° from b, 61° apart. In between, the strongest absorption falls back to 0.00 per μm, at 2.43 eV.", "Up to 9 eV, the mean ε₂, smoothed by 0.1 eV, has 5 peaks, of which the lowest in energy and the most prominent are 1.3 at 3.9 eV, 3.0 at 4.8 eV, 3.6 at 6.2 eV and 3.0 at 8.5 eV.", "The mean index rises by 0.0473 from 656 to 486 nm, for an Abbe number of 20.1, which doesn't count, since the crystal absorbs at or near those wavelengths.", "Sunlight (AM1.5G) offers 24.2 mA/cm² above the band gap of 1.65 eV, of which a film 500 nm thick on a mirror, with no reflection at its front, absorbs 6.5. With only the radiative loss of a perfect absorber with that gap, a film's efficiency would be 7.8%.", "A weaker band lies below the main absorption, and the onset at 1 per μm may be either's.", "The remaining notes are on the crystal's structure and ground state.", "The crystal's structure is within 0.1 Å of space group R3.", "The crystal's relaxation began in space group R3 with 36 atoms in the primitive cell, and didn't keep that symmetry.", "The magnetic order is undecided, since the lowest states are too close to rank with confidence. The spins lie 8.4 Å or more apart and hardly couple, so they would be paramagnetic at all but the lowest temperatures."]}, "run_times": {"this_property": ["HSE06 single point with band energies (36 atoms, 3×3×3 k-mesh, bands at 9 k-points, spin-polarised): 3.5 min on 32 vCPUs (AMD EPYC).", "r²SCAN+U single point with independent-particle optics, 2 runs (36 atoms, 80 k-points, spin-polarised): 6.5 min (1 k-point for the optics, 66 empty bands) and 88 min (123 empty bands, k·p interpolation between the k-points) on 16 vCPUs (AMD EPYC).", "Together these used 27 vCPU-hours."]}}